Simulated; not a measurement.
{"formula": "V2WO8", "space_group": "Cm", "property": "point defect", "of": {"defect": "O vacancy", "site": ["O", "2a", 0.0007, 0, 0.6158]}, "method": {"name": "HSE06 supercell at one k-point, with the atoms held where r²SCAN left them after a search in PBEsol, and corrected for its size", "program": "VASP 6.6.1, with our DFT code for the band gap and the permittivities, and pydefect 0.10.1 for the correction", "known_error": "Seven anion vacancies' levels were 0.5 eV from measured ones on average."}, "notes": ["In such a compound of V and W, HSE06's gap may be too wide as well as too narrow, and the levels' depths err with it.", "The remaining notes are on the crystal's structure and ground state.", "The gap in r²SCAN is typically 20 to 30% too narrow, by our tests."], "caution": "Some of these results are doubtful; see the notes after them.", "structure": {"cell": {"a": 18.967, "b": 3.665, "c": 4.107, "beta": 90.12}, "sites": [["V", "2a", 0, 0, 0], ["V", "2a", 0.3792, 0, 0.2066], ["W", "2a", 0.1899, 0, 0.0252], ["O", "2a", 0.0007, 0, 0.6158], ["O", "2a", 0.0908, 0, 0.0978], ["O", "2a", 0.1898, 0, 0.6052], ["O", "2a", 0.2884, 0, 0.1023], ["O", "2a", 0.3777, 0, 0.5907], ["O", "2a", 0.4806, 0, 0.0955], ["O", "2a", 0.6894, 0, 0.1147], ["O", "2a", 0.8981, 0, 0.112]], "relaxed_in": "r²SCAN", "starting_structure": "a calculated one from the Alexandria database"}, "values": {"host_band_gap_eV": 2.67, "stable_charges": [2, 1, 0], "further_charges_may_be_stable": true, "transition_levels": [{"charges": "+2/+1", "above_valence_band_eV": 1.95, "below_conduction_band_eV": 0.72}, {"charges": "+1/0", "above_valence_band_eV": null, "below_conduction_band_eV": null}]}, "ground_state": {"method": "r²SCAN", "program": "our DFT code", "energy_above_hull_meV_per_atom": 25, "magnetic_order": "none"}, "notes_on_the_results": {"notes": ["Charges from +2 to 0 were calculated, in a supercell of 99 atoms whose images lie 11.0 Å apart. There, at one mean-value k-point, away from Γ, VASP relaxed six defect structures with PBEsol, and then, with r²SCAN, the best at each charge that the defect held. A relaxation stops, often at its first step in the second functional, once it is predicted to gain under 4 meV more in the first or 8 meV in the second, and that gain is counted. One that runs out of steps may have up to 50 meV left. The size correction (after Kumagai and Oba) uses a static permittivity of 6 to 127 by axis. Of three sites it is on the one that is lowest at a charge of +2, by 1.14 and 2.23 eV in PBEsol. Its other charges were started only there, and on another site its levels may differ. Of the eight sites that O has, only three were calculated.", "VASP then ran HSE06 on two of the defect's structures and on the perfect cell, with the atoms held. Those are the states that were stable in r²SCAN or might become so, and the hybrid hasn't tested any other charge. The valence-band top is the perfect cell's highest level, moved by r²SCAN's step from its k-point to the true top, and the gap of 2.7 eV is HSE06's by our DFT code. These values leave out spin–orbit coupling, which hardly changes the ground state's gap.", "As the Fermi level rises through the gap, the defect's charge goes from +2 to +1, then 0. (+2/+1) lies 1.95 eV above the valence-band top and 0.72 eV below the conduction-band bottom. (+1/0) isn't settled: at a charge of 0, a further electron may well be held like the one before it, but this method can't show by how much. It isn't known whether the defect can turn negative.", "Counting from the valence-band top, the study from r²SCAN's energies, in the same gap, has (+2/+1) at 2.40 eV; (+1/0) not settled. That study's energy at a charge of +1 isn't plain r²SCAN's, whose self-interaction tends to spread a carrier. The trapped electron's energy is taken from its orbital, as calculated in the same structure without that carrier.", "At a charge of +2, its nearest V (at first 1.58 Å away) moves about 0.85 Å outwards. At a charge of +1, with one unpaired electron and 71% of the atoms' spin on one V, its nearest V (at first 1.58 Å away) moves about 0.85 Å outwards.", "At a charge of +1, HSE06 leaves a force of 3.1 eV/Å, net of any in the perfect cell, on an atom, so that state might gain up to some tenths of an eV by relaxing."]}, "run_times": {"this_property": ["Our DFT code, r²SCAN single point (11 atoms, 60 k-points): 7 s on 4 vCPUs (AMD EPYC).", "Our DFT code, HSE06 single point with band energies (11 atoms, 64 k-points, bands at 5 k-points): 89 s on 16 vCPUs (AMD EPYC).", "Our DFT code, r²SCAN single point with band energies (11 atoms, 189 k-points, bands at 4 k-points): 16 s on 4 vCPUs (AMD EPYC).", "Our DFT code, r²SCAN DFPT Γ-point phonons, permittivity and Born charges with their ground state (11 atoms, 100 k-points, further k-points of its own for the field's response): 35 s on 16 vCPUs (AMD EPYC).", "Our DFT code, r²SCAN DFPT Γ-point phonons with their ground state (11 atoms, 432 k-points): 59 s on 16 vCPUs (AMD EPYC).", "pydefect, finite-size charge corrections, 13 runs: 2 to 9 s each on 4 vCPUs, summing to 53 s.", "Its runs, timed or not, include those on the perfect crystal, and the semilocal search for the defect's structures."]}}